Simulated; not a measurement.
{"formula": "La2Au3Si", "space_group": "Fmmm", "property": "relaxed structure and formation energy", "method": {"name": "r²SCAN", "program": "our DFT code", "known_error": "On alloys and other crystals with few anions or none in our tests, it missed measured formation enthalpies by 0.05 eV per atom and volumes by 1.5% on average. Its competing phases and elements may have used any of our builds. Put on one zero, their energies agreed within 0.13 meV per atom in nine of ten, but about one magnetic run in fifty ended in another state."}, "notes": ["A learned potential took the relaxation's first steps, and DFT finished it. No distortion of lower symmetry was looked for, except any that an order of spins or orbitals brings, so the crystal may be unstable against one.", "The values with spin–orbit coupling rest on a further run, with no atom moved. All the others leave it out. In our tests on six compounds, our DFT code and VASP differed by 0.01 eV per atom on average in the coupling's effect on the formation energy.", "The hull is built from a list of measured and predicted phases of these elements, in the same method. Most of those were relaxed by a learned potential and then loosely by DFT, which in a few left the potential's cell as it was.", "In our tests the cohesive energies of 22 transition metals missed by 0.4 eV per atom on average, and a compound carries its elements' errors in proportion.", "The states at the Fermi level are averaged over about 0.1 eV.", "A label such as La1 counts that element's sites, in the structure's order.", "The formation energy is relative to double hcp La, fcc Au and diamond Si.", "Our list of phases has no other structure of this formula, so none was compared."], "values": {"formation_energy_eV_per_atom": -0.897, "energy_above_hull_meV_per_atom": 15, "cohesive_energy_eV_per_atom": 4.7, "band_gap_eV": 0.0, "states_at_fermi_level_per_eV_per_atom": 0.56, "unenhanced_sommerfeld_coefficient_mJ_per_K2_per_mol_of_atoms": 1.33, "density_g_per_cm3": 10.4, "volume_Å3_per_atom": 23.86, "magnetic_order": "none", "formation_energy_with_spin_orbit_eV_per_atom": -0.922, "band_gap_with_spin_orbit_eV": 0.0, "states_at_fermi_level_with_spin_orbit_per_eV_per_atom": 0.57, "dimensions_of_bonding": 3, "is_polar": false, "nearest_neighbours_Å": {"Au–Si": 2.48, "La–Au": 3.24}, "neighbours": {"La1": "8 Au (4 at 3.24 and 4 at 3.25 Å), 4 Si at 3.31 Å and 2 La at 3.94 Å", "La2": "10 Au (4 at 3.31 and 6 at 3.35 Å), 2 Si at 3.34 Å and 1 La at 3.71 Å", "Au1": "1 Si at 2.53 Å, 2 Au at 2.80 Å and 6 La (4 at 3.24 and 2 at 3.35 Å)", "Au2": "1 Si at 2.48 Å, 2 Au at 2.77 and 2.80 Å and 6 La (2 at 3.25, 2 at 3.31 and 2 at 3.35 Å)", "Si": "3 Au (2 at 2.48 and 1 at 2.53 Å) and 6 La (4 at 3.31 and 2 at 3.34 Å)"}, "lowest_mixture_of_other_formulas": [{"formula": "LaAuSi", "space_group": "P6_3/mmc", "share_of_atoms": 0.5, "formation_energy_eV_per_atom": -0.94, "structure_is_by_analogy": true}, {"formula": "LaAu2", "space_group": "P6/mmm", "share_of_atoms": 0.5, "formation_energy_eV_per_atom": -0.885, "structure_is_by_analogy": true}], "energy_above_that_mixture_meV_per_atom": 15}, "structure": {"cell": {"a": 7.885, "b": 9.159, "c": 15.86}, "sites": [["La", "8f", 0.25, 0.25, 0.25], ["La", "8g", 0.2355, 0, 0], ["Au", "8i", 0, 0, 0.1758], ["Au", "16m", 0, 0.2355, 0.4126], ["Si", "8i", 0, 0, 0.3354]], "relaxed_in": "r²SCAN", "before_relaxation": {"source": "a calculated one from the Alexandria database", "space_group": "Fmmm", "cell": {"a": 7.811, "b": 9.213, "c": 16.016}, "sites": [["La", "8f", 0.25, 0.25, 0.25], ["La", "8g", 0.2368, 0, 0], ["Au", "8i", 0, 0, 0.1756], ["Au", "16m", 0, 0.2356, 0.4128], ["Si", "8i", 0, 0, 0.3348]]}}, "notes_on_the_results": {"notes": ["The relaxed crystal is itself among the listed phases, one from Alexandria.", "No lower state came from starting with parallel or opposed spins."]}, "run_times": {"relaxation_and_ground_state": ["The learned potential PET-MAD, first guess at the structure, which DFT may not use (12 atoms): 10 s on 4 vCPUs (Intel Xeon).", "Our DFT code, r²SCAN single point, 7 runs (12 atoms): from 12 s (128 k-points, light settings) to 25 s (128 k-points, spin-polarised, light settings) on 4 vCPUs (AMD EPYC), summing to 2.2 min.", "Our DFT code, r²SCAN single point, 5 runs: from 11 s (12 atoms, 320 k-points) to 32 s (24 atoms, 72 k-points, spin-polarised, light settings) on 16 vCPUs (AMD EPYC), summing to 1.8 min.", "Our DFT code, r²SCAN relaxation (12 atoms, 128 k-points, 4 steps): 13 s on 16 vCPUs (AMD EPYC).", "Our DFT code, r²SCAN single point with band energies (12 atoms, 189 k-points, bands at 137 k-points): 21 s on 16 vCPUs (AMD EPYC).", "Our DFT code, r²SCAN single point with density of states (12 atoms, 75 k-points, 600-point k-mesh for the density of states): 13 s on 16 vCPUs (AMD EPYC).", "Our DFT code, r²SCAN+SOC single point with density of states (12 atoms, 75 k-points, 600-point k-mesh for the density of states): 42 s on 16 vCPUs (AMD EPYC).", "Together these used 63 vCPU-minutes."]}}